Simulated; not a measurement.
{"formula": "LiPdF4", "space_group": "P2_1/c", "property": "refractive index and optical absorption", "method": {"name": "r²SCAN by independent particles, moved to HSE06's gap, without excitons, local fields, phonons or spin–orbit coupling", "program": "dft", "known_error": "We have no test on magnets, and in our tests on 54 other crystals with direct gaps over 1.2 eV, it missed the refractive index measured below the gap by 3% on average."}, "notes": ["The onsets share the error of HSE06's gap. In our one test on a magnet of a 4d or 5d metal HSE06's gap was about 2 eV wider than the measured one, and in 44 magnetic insulators of 3d metals it missed by 0.7 eV on average.", "The remaining notes are on the crystal's structure and ground state.", "r²SCAN can choose the wrong magnetic order, or give one to a crystal that really has none."], "caution": "Some of these results are doubtful; see the notes after them.", "values": {"refractive_index_at_long_wavelengths": 1.84, "electronic_permittivity": 3.39, "refractive_index_at_589_nm": 1.95, "refractive_index_at_589_nm_by_polarisation": {"nearly perpendicular to the bc plane": 1.85, "along b": 1.95, "at 5° from c": 2.04}, "birefringence_at_long_wavelengths": 0.097, "birefringence_at_589_nm": 0.195, "abbe_number": 7.9, "onset_of_direct_absorption_at_1_per_μm_eV": 2.89, "onset_above_band_gap_eV": 0.08, "onset_of_direct_absorption_at_10_per_μm_eV": 3.03, "direct_absorption_at_589_nm_per_μm": 0, "efficiency_of_an_ideal_solar_cell_0.5_μm_thick_by_direct_absorption_percent": 5.7}, "structure": {"cell": {"a": 5.541, "b": 4.681, "c": 5.869, "beta": 113.98}, "sites": [["Li", "2a", 0, 0, 0], ["Pd", "2d", 0.5, 0, 0.5], ["F", "4e", 0.1637, 0.195, 0.3436], ["F", "4e", 0.3392, 0.7086, 0.6392]], "relaxed_in": "r²SCAN", "starting_structure": "a calculated one from the Open Quantum Materials Database"}, "ground_state": {"method": "r²SCAN", "program": "dft", "energy_above_hull_meV_per_atom": 15, "magnetic_order": "antiferromagnetic"}, "notes_on_the_results": {"notes": ["Every transition is moved up by 1.69 eV, which makes the least direct gap 2.89 eV, as in HSE06. The band gap in HSE06 is 2.81 eV, and without phonons nothing is absorbed between the two.", "The transition across r²SCAN's least direct gap is forbidden or nearly so: its Kane energy 2|p|²/m is under 0.01 eV. No transition at that point up to 3.0 eV higher has a mean Kane energy of 1 eV.", "Up to 10 eV, the mean ε₂, smoothed by 0.1 eV, has peaks of 1.6 at 3.3 eV, 4.9 at 4.0 eV, 5.3 at 7.1 eV and 1.1 at 8.9 eV.", "Sunlight (AM1.5G) offers 3.0 mA/cm² above the band gap of 2.81 eV, of which a film 500 nm thick on a mirror, with no reflection at its front, absorbs 2.5 by direct transitions. With only the radiative loss of a perfect absorber with that gap, a film's efficiency would be 5.7%. That is as uncertain as the absorption near the edge.", "The shift exceeds the gap that it corrects, so the strength of the absorption near the edge is uncertain. Where that absorption is strong, the index is uncertain too, even at long wavelengths. In a magnet one shift for all transitions is crude, and those within an ion's own shell, which colour many such crystals, are missing.", "The remaining notes are on the crystal's structure and ground state.", "Without a U, the gap in r²SCAN of a compound with moments on an open d shell can be several times too narrow."]}, "run_times": {"this_property": ["HSE06 single point with band energies (24 atoms, 24 k-points, bands at 5 k-points, spin-polarised): 72 s on 16 vCPUs (Intel Xeon).", "r²SCAN single point with independent-particle optics (24 atoms, 144 k-points, 72-point k-mesh for the optics, 182 bands, k·p interpolation between the k-points, spin-polarised): 41 s on 16 vCPUs (AMD EPYC).", "r²SCAN single point with independent-particle optics (24 atoms, 144 k-points, 1 k-point for the optics, 50 empty bands, spin-polarised): 30 s on 16 vCPUs (AMD EPYC).", "Together these used 38 vCPU-minutes."]}}